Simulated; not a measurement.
{"formula": "C4H10O", "space_group": "P1", "property": "effective masses", "method": {"name": "r²SCAN+rVV10 without spin–orbit coupling or phonons, as the bare bands' conductivity masses, averaged over each edge's carriers at 300 K", "program": "The DFT code and BoltzTraP2 26.3.1"}, "notes": ["A carrier's mass is the harmonic mean over directions.", "The distance to the next band is the least at one k-point, among the states within 0.1 eV of the edge.", "Values are capped at 50 mₑ. A heavier mass is only rough, and the interpolation's noise can make it far too light.", "Coordinates of k are in the reciprocal axes of the conventional cell.", "The remaining notes are on the crystal's structure and ground state.", "In a crystal of molecules, the gap in r²SCAN+rVV10 was typically 35 to 45% narrower than by G₀W₀ in our tests."], "caution": "Some of these results are doubtful; see the notes after them.", "structure": {"cell": {"a": 5.001, "b": 5.438, "c": 8.696, "alpha": 79.42, "beta": 73.99, "gamma": 78.22}, "sites": [["C", "1a", 0, 0, 0], ["C", "1a", 0.0037, 0.8915, 0.5266], ["C", "1a", 0.2325, 0.2605, 0.3584], ["C", "1a", 0.2644, 0.0186, 0.4765], ["C", "1a", 0.4917, 0.3872, 0.3143], ["C", "1a", 0.4833, 0.4641, 0.7807], ["C", "1a", 0.7307, 0.1032, 0.9463], ["C", "1a", 0.7567, 0.3469, 0.8285], ["H", "1a", -0.0421, 0.842, 0.4213], ["H", "1a", 0.0308, 0.7189, 0.6114], ["H", "1a", 0.0631, 0.1502, 0.0443], ["H", "1a", 0.0456, 0.3927, 0.4097], ["H", "1a", 0.1714, 0.9422, 0.8969], ["H", "1a", 0.1975, 0.2144, 0.2487], ["H", "1a", 0.3116, 0.0617, 0.5836], ["H", "1a", 0.2999, 0.6552, 0.1739], ["H", "1a", 0.3155, 0.5118, 0.8869], ["H", "1a", 0.4478, 0.888, 0.4202], ["H", "1a", 0.4134, 0.3329, 0.7244], ["H", "1a", 0.5097, 0.4591, 0.4207], ["H", "1a", 0.5072, 0.637, 0.695], ["H", "1a", 0.558, 0.1415, 0.0523], ["H", "1a", 0.6809, 0.2477, 0.2784], ["H", "1a", 0.6768, 0.9598, 0.8912], ["H", "1a", 0.8199, 0.4827, 0.8849], ["H", "1a", 0.7979, 0.7271, 0.1384], ["H", "1a", 0.8187, 0.0181, 0.585], ["H", "1a", 0.9259, 0.3091, 0.7207], ["O", "1a", 0.4933, 0.588, 0.183], ["O", "1a", 0.9737, 0.7911, 0.1265]], "relaxed_in": "r²SCAN+rVV10", "starting_structure": "a measured one from the Crystallography Open Database"}, "values": {"electron_mass_mₑ": 2.3, "electron_masses_by_direction_mₑ": {"at 19° from the normal to the ab plane": 1.4, "at 21° from the normal to the ac plane": 2.7, "at 18° from a": 4.7}, "electron_density_of_states_mass_mₑ": 4.0, "effective_density_of_conduction_states_at_300_K_per_cm3": 2e+20, "conduction_bottom_at": "near k = (0.02, −0.2, 0.35)", "distance_to_the_next_conduction_band_eV": 0.29, "hole_mass_mₑ": 14, "hole_masses_by_direction_mₑ": {"at 3° from a": 5.4, "at 12° from [01−1]": 48, "at 23° from [1−1−1]": "over 50"}, "hole_density_of_states_mass_mₑ": 17, "effective_density_of_valence_states_at_300_K_per_cm3": 1.8e+21, "valence_top_at": "zone-boundary point k = (0, 0, 0.5)", "distance_to_the_next_valence_band_eV": 0.21}, "ground_state": {"method": "r²SCAN+rVV10", "program": "dft", "energy_above_hull_meV_per_atom": 75, "magnetic_order": "none"}, "notes_on_the_results": {"notes": ["The valence band comes within 0.02 eV of its top at a point near k = (0.02, −0.2, 0.35) too.", "Holes, whose edge lies at the zone-boundary point k = (0, 0, 0.5): 5.36 mₑ at 3° from a, 48.3 at 12° from [01−1] and 300 at 23° from [1−1−1], with a harmonic mean of 14.2. Their band comes within 0.02 eV of that edge at a point near k = (0.02, −0.2, 0.35), where the gap counts as direct. Their density-of-states mass, with all bands and valleys, is 17.0 mₑ. At the edge's own wavevector, the next band lies 0.46 eV lower. Among the states within 0.1 eV of the edge, that vertical distance falls to about 0.21 eV.", "The remaining notes are on the crystal's structure and ground state.", "Its volume ends 8% smaller than in the measured structure from which it began. The calculation leaves out thermal and zero-point expansion.", "Another structure of this formula, in space group P-1, made of separate C₄H₁₀O molecules whose atoms are bonded differently, lies 18 meV per atom below the crystal."], "on_the_method": {"known_error": "We have no test on crystals of molecules or on bands as narrow as its holes', whose masses depend strongly on the functional, and whose real carriers often hop as small polarons."}}, "run_times": {"this_property": ["r²SCAN+rVV10 single point with band energies, 6 runs (30 atoms, 48 k-points): from 7 s (bands at 1 k-point) to 21 s (bands at 320 k-points) on 16 vCPUs, summing to 89 s.", "BoltzTraP2, band interpolation and Boltzmann transport (30 atoms, 4 bands, 654 irreducible k-points): 13 s on 4 vCPUs (AMD EPYC).", "Together these used 25 vCPU-minutes."]}}